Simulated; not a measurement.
{"formula": "HfZrBiSb", "space_group": "P-6m2", "property": "Mössbauer parameters", "of": {"nucleus": "121Sb"}, "method": {"name": "r²SCAN+rVV10", "program": "dft", "known_error": "In our tests its isomer shifts missed 16 measured ones by 0.5 mm/s on average, and its quadrupole couplings missed 83 measured ones of various elements, three of them Sb's, by 10% in the median."}, "notes": ["The parameters are for atoms at rest. Velocities are for the γ ray of 37.13 keV. The coupling is eQVzz, for the ground level's tabulated quadrupole moment Q of −543 mb (Stone, IAEA, INDC(NDS)-0833, 2021).", "The isomer shift is against InSb, from the density at the nucleus by a straight line that is fitted to the measured shifts of 16 sites. In our tests that line put InSb itself at +0.47 mm/s, and not at zero. How well it ranks similar crystals hasn't been tested.", "Spin–orbit coupling is left out, which can move the gradients at and beside Hf, Bi and Sb. In our tests it moved some heavy elements' by next to nothing, and Bi's in Bi₂Se₃ by over half."], "structure": {"cell": {"a": 4.139, "c": 13.549}, "sites": [["Hf", "2g", 0, 0, 0.3657], ["Zr", "2h", "1/3", "2/3", 0.1378], ["Bi", "1a", 0, 0, 0], ["Bi", "1d", "1/3", "2/3", 0.5], ["Sb", "2i", "2/3", "1/3", 0.2538]], "relaxed_in": "r²SCAN+rVV10", "starting_structure": "a calculated one from the Open Quantum Materials Database"}, "values": {"sites": {"Sb": {"isomer_shift_mm_per_s": 1.96, "quadrupole_coupling_mm_per_s": -1.5, "Vzz_1e21_V_per_m2": 3.41, "asymmetry": 0, "Vzz_axis": "along c"}}}, "ground_state": {"method": "r²SCAN+rVV10", "program": "dft", "energy_above_hull_meV_per_atom": 71, "magnetic_order": "none"}, "notes_on_the_results": {"notes": ["By Löwdin's projections, Sb's valence shell holds 1.47 s and 3.78 p electrons, of which the p orbital along the axis of Vzz holds 1.25 electrons, and the two across it 1.26 each on average. These counts move charge from anions to cations, so they compare only between sites with like neighbours, and to about 0.03 electron. In our tests an imbalance of under 0.2 electron followed the gradient poorly. In a few test crystals an s electron was worth about −19 mm/s of shift, and a p electron +1."]}, "run_times": {"this_property": ["r²SCAN+rVV10 single point with electric field gradients, 2 runs (8 atoms): 22 s (1,125 k-points) and 35 s (2,400 k-points) on 16 vCPUs (Intel Xeon).", "r²SCAN+rVV10 single point (8 atoms, 576 k-points): 59 s on 4 vCPUs (Intel Xeon).", "Together these used 19 vCPU-minutes."]}}